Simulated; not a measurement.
{"series": "The ions of Co(CO)2X, in the gas", "what_changes": "the ligand X", "about": "These values are gathered from the members' own records, and the series may have further members that aren't given here. A pair of members is compared in the methods that have both. The methods disagree on it if two put it in opposite orders, each by more than any stated margin, and it's otherwise too close to tell if one is within that margin. Signs are counted likewise. A percentage is null where the mean size is within the margin. Agreement between methods doesn't show that they're right.", "quantities": [{"quantity": "the vertical ionisation energy, in eV", "methods_and_checks": ["Single points in PySCF, in a triple-zeta basis with diffuse functions (quadruple zeta for CCSD(T)), on ωB97X-D3(BJ) structures, with a shared spin–orbit shift and, unless the value is vertical, zero-point energy. A member may never have been made. The check that follows covers only the members that are marked as within it. On 24 measured vertical ionisation energies of transition metals' compounds (d⁰ and d¹⁰ halides and oxides, metallocenes and two carbonyls), ωB97M-V is off by a mean of 0.22 eV (2.3%), which passes the limit of 5% that was set beforehand, as do its trends."], "members": [{"member": "CoCp(CO)2 (X = Cp)", "note": "It's within the check. ωB97M-V is 0.54 eV from CCSD(T) for this value, so the main value is unsure. The double hybrid lies 0.86 eV outside the other functionals' range for this value. Either side may be wrong, as where one determinant describes a species badly. Its own record has more doubts.", "ωB97M-V": 7.36, "PBE0-D3(BJ)": 7.41, "r²SCAN-D4": 7.57, "B2GP-PLYP-D3(BJ)": 8.43, "CCSD(T)": 7.9}, {"member": "Co(MeCp)(CO)2 (X = MeCp, methylcyclopentadienyl)", "note": "It's within the check. The double hybrid lies 0.86 eV outside the other functionals' range for this value. Either side may be wrong, as where one determinant describes a species badly. In B2GP-PLYP-D3(BJ), Co(MeCp)(CO)2⁺ at the neutral's structure slid away from the electronic state that it started in.", "ωB97M-V": 7.24, "PBE0-D3(BJ)": 7.28, "r²SCAN-D4": 7.43, "B2GP-PLYP-D3(BJ)": 8.29}, {"member": "Co(allyl)(CO)2 (X = allyl, allyl)", "note": "ωB97M-V is 0.52 eV from CCSD(T) for this value, so the main value is unsure. CCSD(T) is unsure, since its triples move it by 0.66 eV for this value. Its own record has more doubts.", "ωB97M-V": 6.86, "PBE0-D3(BJ)": 6.95, "r²SCAN-D4": 7.27, "B2GP-PLYP-D3(BJ)": 7.96, "CCSD(T)": 7.38}, {"member": "CoH(CO)2 (X = H)", "note": "In ωB97M-V, CoH(CO)2⁺ at the neutral's structure is a mixture of spins (⟨S²⟩ is 1.15, against 0.75 for a pure doublet), and no energy is corrected for that.", "ωB97M-V": 8.44, "PBE0-D3(BJ)": 8.6, "r²SCAN-D4": 8.76, "B2GP-PLYP-D3(BJ)": 8.64, "CCSD(T)": 8.57}, {"member": "CoMe(CO)2 (X = Me)", "note": "In ωB97M-V, CoMe(CO)2⁺ at the neutral's structure is a mixture of spins (⟨S²⟩ is 1.45, against 0.75 for a pure doublet), and no energy is corrected for that.", "ωB97M-V": 8.17, "PBE0-D3(BJ)": 8.27, "r²SCAN-D4": 8.35, "B2GP-PLYP-D3(BJ)": 8.28, "CCSD(T)": 8.33}, {"member": "Co(SiH3)(CO)2 (X = SiH3, silyl)", "note": "The methods disagree on the spin of Co(SiH3)(CO)2: the singlet is lower in r²SCAN-D4 and B2GP-PLYP-D3(BJ), by up to 0.77 eV. The relaxed Co(SiH3)(CO)2 is taken as the triplet in every method. In ωB97M-V, Co(SiH3)(CO)2⁺ at the neutral's structure is a mixture of spins (⟨S²⟩ is 1.46, against 0.75 for a pure doublet), and no energy is corrected for that.", "ωB97M-V": 8.17, "PBE0-D3(BJ)": 8.24, "r²SCAN-D4": 8.35, "B2GP-PLYP-D3(BJ)": 8.28, "CCSD(T)": 8.26}, {"member": "Co(SiCl3)(CO)2 (X = SiCl3, trichlorosilyl)", "note": "The methods disagree on the spin of Co(SiCl3)(CO)2: the singlet is lower in r²SCAN-D4 and B2GP-PLYP-D3(BJ), by up to 0.83 eV. The relaxed Co(SiCl3)(CO)2 is taken as the triplet in every method. In ωB97M-V, Co(SiCl3)(CO)2⁺ at the neutral's structure is a mixture of spins (⟨S²⟩ is 1.27, against 0.75 for a pure doublet), and no energy is corrected for that.", "ωB97M-V": 8.28, "PBE0-D3(BJ)": 8.31, "r²SCAN-D4": 8.32, "B2GP-PLYP-D3(BJ)": 8.38}, {"member": "CoF(CO)2 (X = F)", "note": "In the reference determinant of B2GP-PLYP-D3(BJ), CoF(CO)2 is a mixture of spins (⟨S²⟩ is 2.24, against 2.00 for a pure triplet), which makes B2GP-PLYP-D3(BJ) less sure.", "ωB97M-V": 9.03, "PBE0-D3(BJ)": 9.16, "r²SCAN-D4": 9.48, "B2GP-PLYP-D3(BJ)": 9.31, "CCSD(T)": 9.14}, {"member": "CoCl(CO)2 (X = Cl)", "ωB97M-V": 8.96, "PBE0-D3(BJ)": 9.02, "r²SCAN-D4": 9.21, "B2GP-PLYP-D3(BJ)": 9.44, "CCSD(T)": 9.03}, {"member": "CoBr(CO)2 (X = Br)", "ωB97M-V": 8.87, "PBE0-D3(BJ)": 8.88, "r²SCAN-D4": 9.0, "B2GP-PLYP-D3(BJ)": 9.38, "CCSD(T)": 8.92}, {"member": "CoI(CO)2 (X = I)", "note": "In ωB97M-V, CoI(CO)2⁺ at the neutral's structure is a mixture of spins (⟨S²⟩ is 1.49, against 0.75 for a pure doublet), and no energy is corrected for that. The run of CoI(CO)2⁺ at the neutral's structure with spin–orbit coupling didn't converge in its own spin, so its values lack that shift.", "ωB97M-V": 8.62, "PBE0-D3(BJ)": 8.72, "r²SCAN-D4": 8.74, "B2GP-PLYP-D3(BJ)": 8.71, "CCSD(T)": 8.67}], "agreement": {"margin": 0.05, "all methods": {"on_each_member's_sign": {"agree": 11, "disagree": 0}, "on_each_pair's_order": {"agree": 44, "disagree": 4, "too_close_to_tell": 7}}, "PBE0-D3(BJ) against ωB97M-V": {"on_each_member's_sign": {"agree": 11, "disagree": 0}, "on_each_pair's_order": {"agree": 53, "disagree": 0, "too_close_to_tell": 2}, "mean_difference": 0.0764, "mean_absolute_difference_as_percent_of_the_mean_size": 0.9, "mean_absolute_difference_in_changes_between_members_as_percent_of_their_mean_size": 6.2}, "r²SCAN-D4 against ωB97M-V": {"on_each_member's_sign": {"agree": 11, "disagree": 0}, "on_each_pair's_order": {"agree": 51, "disagree": 0, "too_close_to_tell": 4}, "mean_difference": 0.225, "mean_absolute_difference_as_percent_of_the_mean_size": 2.8, "mean_absolute_difference_in_changes_between_members_as_percent_of_their_mean_size": 16.9}, "B2GP-PLYP-D3(BJ) against ωB97M-V": {"on_each_member's_sign": {"agree": 11, "disagree": 0}, "on_each_pair's_order": {"agree": 47, "disagree": 4, "too_close_to_tell": 4}, "mean_difference": 0.464, "mean_absolute_difference_as_percent_of_the_mean_size": 5.7, "mean_absolute_difference_in_changes_between_members_as_percent_of_their_mean_size": 54.8}, "CCSD(T) against ωB97M-V": {"on_each_member's_sign": {"agree": 9, "disagree": 0}, "on_each_pair's_order": {"agree": 35, "disagree": 0, "too_close_to_tell": 1}, "mean_difference": 0.191, "mean_absolute_difference_as_percent_of_the_mean_size": 2.3, "mean_absolute_difference_in_changes_between_members_as_percent_of_their_mean_size": 23.4}}}, {"quantity": "the adiabatic ionisation energy, in eV", "methods_and_checks": ["Single points in PySCF, in a triple-zeta basis with diffuse functions (quadruple zeta for CCSD(T)), on ωB97X-D3(BJ) structures, with a shared spin–orbit shift and, unless the value is vertical, zero-point energy. A member may never have been made. Each ion has the lowest form that any start reached. Other isomers weren't searched for, and may lie lower. The check that follows covers only the members that are marked as within it. On 23 measured adiabatic ionisation energies of transition metals' compounds (small oxides, carbonyls, Cp compounds and three monofluorides), ωB97M-V is off by a mean of 0.22 eV (2.9%), which passes the limit of 5% that was set beforehand, as do its trends."], "members": [{"member": "CoCp(CO)2 (X = Cp)", "note": "It's within the check. ωB97M-V's adiabatic ionisation energy is 0.50 eV (7%) below the measured value that our check had for this molecule. Either may be at fault. ωB97M-V is 0.52 eV from CCSD(T) for this value, so the main value is unsure. Its own record has more doubts.", "ωB97M-V": 6.85, "PBE0-D3(BJ)": 7.01, "r²SCAN-D4": 7.33, "B2GP-PLYP-D3(BJ)": 8.16, "CCSD(T)": 7.37}, {"member": "Co(MeCp)(CO)2 (X = MeCp, methylcyclopentadienyl)", "note": "It's within the check. The double hybrid lies 0.83 eV outside the other functionals' range for this value. Either side may be wrong, as where one determinant describes a species badly. In the reference determinant of B2GP-PLYP-D3(BJ), Co(MeCp)(CO)2⁺ is a mixture of spins (⟨S²⟩ is 0.93, against 0.75 for a pure doublet), which makes B2GP-PLYP-D3(BJ) less sure.", "ωB97M-V": 6.72, "PBE0-D3(BJ)": 6.87, "r²SCAN-D4": 7.17, "B2GP-PLYP-D3(BJ)": 8.0}, {"member": "Co(allyl)(CO)2 (X = allyl, allyl)", "note": "ωB97M-V is 0.67 eV from CCSD(T) for this value, so the main value is unsure. CCSD(T) is unsure, since its triples move it by 0.82 eV for this value. Its own record has more doubts.", "ωB97M-V": 6.57, "PBE0-D3(BJ)": 6.78, "r²SCAN-D4": 7.21, "B2GP-PLYP-D3(BJ)": 8.01, "CCSD(T)": 7.24}, {"member": "CoH(CO)2 (X = H)", "note": "In the reference determinant of B2GP-PLYP-D3(BJ), CoH(CO)2⁺ is a mixture of spins (⟨S²⟩ is 0.93, against 0.75 for a pure doublet), which makes B2GP-PLYP-D3(BJ) less sure.", "ωB97M-V": 7.42, "PBE0-D3(BJ)": 7.61, "r²SCAN-D4": 7.79, "B2GP-PLYP-D3(BJ)": 7.65, "CCSD(T)": 7.39}, {"member": "CoMe(CO)2 (X = Me)", "note": "The quartet of CoMe(CO)2⁺ lies too close to its doublet to be sure of its spin. In the reference determinant of CCSD(T), CoMe(CO)2⁺ is a mixture of spins (⟨S²⟩ is 1.10, against 0.75 for a pure doublet), which makes CCSD(T) and B2GP-PLYP-D3(BJ) less sure.", "ωB97M-V": 7.52, "PBE0-D3(BJ)": 7.66, "r²SCAN-D4": 7.71, "B2GP-PLYP-D3(BJ)": 7.68, "CCSD(T)": 7.51}, {"member": "Co(SiH3)(CO)2 (X = SiH3, silyl)", "note": "Co(SiH3)(CO)2⁺ has 1 new Co–H contact at a bonding distance (1.65 Å). So this value isn't comparable with an intact ion's. The methods disagree on the spin of Co(SiH3)(CO)2: the singlet is lower in r²SCAN-D4 and B2GP-PLYP-D3(BJ), by up to 0.77 eV. The relaxed Co(SiH3)(CO)2 is taken as the triplet in every method. In the reference determinant of CCSD(T), Co(SiH3)(CO)2⁺ is a mixture of spins (⟨S²⟩ is 1.10, against 0.75 for a pure doublet), which makes CCSD(T) and B2GP-PLYP-D3(BJ) less sure.", "ωB97M-V": 7.01, "PBE0-D3(BJ)": 7.17, "r²SCAN-D4": 7.13, "B2GP-PLYP-D3(BJ)": 7.13, "CCSD(T)": 6.92}, {"member": "Co(SiCl3)(CO)2 (X = SiCl3, trichlorosilyl)", "note": "The methods disagree on the spin of Co(SiCl3)(CO)2: the singlet is lower in r²SCAN-D4 and B2GP-PLYP-D3(BJ), by up to 0.83 eV. The relaxed Co(SiCl3)(CO)2 is taken as the triplet in every method. In the reference determinant of B2GP-PLYP-D3(BJ), Co(SiCl3)(CO)2⁺ is a mixture of spins (⟨S²⟩ is 1.11, against 0.75 for a pure doublet), which makes B2GP-PLYP-D3(BJ) less sure.", "ωB97M-V": 7.17, "PBE0-D3(BJ)": 7.21, "r²SCAN-D4": 7.18, "B2GP-PLYP-D3(BJ)": 7.19}, {"member": "CoF(CO)2 (X = F)", "note": "CCSD(T) is unsure, since its triples move it by 0.66 eV for this value. In the reference determinant of B2GP-PLYP-D3(BJ), CoF(CO)2 is a mixture of spins (⟨S²⟩ is 2.24, against 2.00 for a pure triplet), which makes B2GP-PLYP-D3(BJ) less sure.", "ωB97M-V": 8.29, "PBE0-D3(BJ)": 8.52, "r²SCAN-D4": 9.07, "B2GP-PLYP-D3(BJ)": 8.62, "CCSD(T)": 8.49}, {"member": "CoCl(CO)2 (X = Cl)", "note": "CCSD(T) is unsure, since its triples move it by 0.60 eV for this value.", "ωB97M-V": 8.45, "PBE0-D3(BJ)": 8.63, "r²SCAN-D4": 9.08, "B2GP-PLYP-D3(BJ)": 8.99, "CCSD(T)": 8.66}, {"member": "CoBr(CO)2 (X = Br)", "ωB97M-V": 8.44, "PBE0-D3(BJ)": 8.58, "r²SCAN-D4": 8.99, "B2GP-PLYP-D3(BJ)": 8.99, "CCSD(T)": 8.63}, {"member": "CoI(CO)2 (X = I)", "note": "The methods disagree on the spin of CoI(CO)2⁺: the doublet is lower in B2GP-PLYP-D3(BJ), by up to 0.40 eV. The relaxed CoI(CO)2⁺ is taken as the quartet in every method. In B2GP-PLYP-D3(BJ) the adiabatic ionisation energy is above the vertical one, by up to 0.42 eV in electronic energy, which a method's own lowest structures and states couldn't give. These are single points on ωB97X-D3(BJ)'s, so at least one of the two values is poor there. Its own record has more doubts.", "ωB97M-V": 8.41, "PBE0-D3(BJ)": 8.45, "r²SCAN-D4": 8.7, "B2GP-PLYP-D3(BJ)": 9.06, "CCSD(T)": 8.49}], "agreement": {"margin": 0.05, "all methods": {"on_each_member's_sign": {"agree": 11, "disagree": 0}, "on_each_pair's_order": {"agree": 34, "disagree": 17, "too_close_to_tell": 4}}, "PBE0-D3(BJ) against ωB97M-V": {"on_each_member's_sign": {"agree": 11, "disagree": 0}, "on_each_pair's_order": {"agree": 49, "disagree": 1, "too_close_to_tell": 5}, "mean_difference": 0.149, "mean_absolute_difference_as_percent_of_the_mean_size": 2.0, "mean_absolute_difference_in_changes_between_members_as_percent_of_their_mean_size": 7.8}, "r²SCAN-D4 against ωB97M-V": {"on_each_member's_sign": {"agree": 11, "disagree": 0}, "on_each_pair's_order": {"agree": 40, "disagree": 6, "too_close_to_tell": 9}, "mean_difference": 0.41, "mean_absolute_difference_as_percent_of_the_mean_size": 5.4, "mean_absolute_difference_in_changes_between_members_as_percent_of_their_mean_size": 33.0}, "B2GP-PLYP-D3(BJ) against ωB97M-V": {"on_each_member's_sign": {"agree": 11, "disagree": 0}, "on_each_pair's_order": {"agree": 38, "disagree": 12, "too_close_to_tell": 5}, "mean_difference": 0.603, "mean_absolute_difference_as_percent_of_the_mean_size": 8.0, "mean_absolute_difference_in_changes_between_members_as_percent_of_their_mean_size": 68.2}, "CCSD(T) against ωB97M-V": {"on_each_member's_sign": {"agree": 9, "disagree": 0}, "on_each_pair's_order": {"agree": 29, "disagree": 2, "too_close_to_tell": 5}, "mean_difference": 0.193, "mean_absolute_difference_as_percent_of_the_mean_size": 2.9, "mean_absolute_difference_in_changes_between_members_as_percent_of_their_mean_size": 32.9}}}, {"quantity": "the adiabatic electron affinity, in eV", "methods_and_checks": ["Single points in PySCF, in a triple-zeta basis with diffuse functions (quadruple zeta for CCSD(T)), on ωB97X-D3(BJ) structures, with a shared spin–orbit shift and, unless the value is vertical, zero-point energy. A member may never have been made. Each ion has the lowest form that any start reached. Other isomers weren't searched for, and may lie lower. The check that follows covers only the members that are marked as within it. On 36 measured adiabatic electron affinities of transition metals' compounds (mostly oxides and carbonyls, with only two halides), ωB97M-V is off by a mean of 0.20 eV (9.8%), which passes the limit of 12% that was set beforehand, as do its trends."], "members": [{"member": "CoCp(CO)2 (X = Cp)", "note": "The double hybrid lies 1.88 eV outside the other functionals' range for this value. Either side may be wrong, as where one determinant describes a species badly. In ωB97M-V, CoCp(CO)2⁻ is a mixture of spins (⟨S²⟩ is 1.05, against 0.75 for a pure doublet), and no energy is corrected for that.", "ωB97M-V": 0.54, "PBE0-D3(BJ)": 0.63, "r²SCAN-D4": 0.64, "B2GP-PLYP-D3(BJ)": -1.34, "CCSD(T)": 0.24}, {"member": "Co(MeCp)(CO)2 (X = MeCp, methylcyclopentadienyl)", "note": "The double hybrid lies 1.93 eV outside the other functionals' range for this value. Either side may be wrong, as where one determinant describes a species badly. In ωB97M-V, Co(MeCp)(CO)2⁻ is a mixture of spins (⟨S²⟩ is 1.04, against 0.75 for a pure doublet), and no energy is corrected for that.", "ωB97M-V": 0.5, "PBE0-D3(BJ)": 0.59, "r²SCAN-D4": 0.6, "B2GP-PLYP-D3(BJ)": -1.43}, {"member": "Co(allyl)(CO)2 (X = allyl, allyl)", "note": "The double hybrid lies 1.39 eV outside the other functionals' range for this value. Either side may be wrong, as where one determinant describes a species badly. In B2GP-PLYP-D3(BJ) the vertical affinity is above the adiabatic one, by up to 0.56 eV in electronic energy, which a method's own lowest structures and states couldn't give. These are single points on ωB97X-D3(BJ)'s, so at least one of the two values is poor there. Its own record has more doubts.", "ωB97M-V": 0.8, "PBE0-D3(BJ)": 0.91, "r²SCAN-D4": 1.06, "B2GP-PLYP-D3(BJ)": -0.6, "CCSD(T)": 0.7}, {"member": "CoH(CO)2 (X = H)", "note": "The double hybrid lies 0.71 eV outside the other functionals' range for this value. Either side may be wrong, as where one determinant describes a species badly. In B2GP-PLYP-D3(BJ) the vertical affinity is above the adiabatic one, by up to 0.28 eV in electronic energy, which a method's own lowest structures and states couldn't give. These are single points on ωB97X-D3(BJ)'s, so at least one of the two values is poor there. Its own record has more doubts.", "ωB97M-V": 1.17, "PBE0-D3(BJ)": 1.34, "r²SCAN-D4": 1.73, "B2GP-PLYP-D3(BJ)": 0.46, "CCSD(T)": 1.49}, {"member": "CoMe(CO)2 (X = Me)", "note": "ωB97M-V is 0.49 eV from CCSD(T) for this value, so the main value is unsure. In ωB97M-V, CoMe(CO)2⁻ is a mixture of spins (⟨S²⟩ is 1.13, against 0.75 for a pure doublet), and no energy is corrected for that.", "ωB97M-V": 1.09, "PBE0-D3(BJ)": 1.29, "r²SCAN-D4": 1.7, "B2GP-PLYP-D3(BJ)": 1.0, "CCSD(T)": 1.58}, {"member": "Co(SiH3)(CO)2 (X = SiH3, silyl)", "note": "The methods disagree on the spin of Co(SiH3)(CO)2: the singlet is lower in r²SCAN-D4 and B2GP-PLYP-D3(BJ), by up to 0.77 eV. The relaxed Co(SiH3)(CO)2 is taken as the triplet in every method. In the reference determinant of CCSD(T), Co(SiH3)(CO)2⁻ is a mixture of spins (⟨S²⟩ is 1.16, against 0.75 for a pure doublet), which makes CCSD(T) and B2GP-PLYP-D3(BJ) less sure.", "ωB97M-V": 1.75, "PBE0-D3(BJ)": 1.9, "r²SCAN-D4": 2.26, "B2GP-PLYP-D3(BJ)": 1.32, "CCSD(T)": 2.08}, {"member": "Co(SiCl3)(CO)2 (X = SiCl3, trichlorosilyl)", "note": "The methods disagree on the spin of Co(SiCl3)(CO)2: the singlet is lower in r²SCAN-D4 and B2GP-PLYP-D3(BJ), by up to 0.83 eV. The relaxed Co(SiCl3)(CO)2 is taken as the triplet in every method. In the reference determinant of B2GP-PLYP-D3(BJ), Co(SiCl3)(CO)2⁻ is a mixture of spins (⟨S²⟩ is 1.51, against 0.75 for a pure doublet), which makes B2GP-PLYP-D3(BJ) less sure.", "ωB97M-V": 2.52, "PBE0-D3(BJ)": 2.65, "r²SCAN-D4": 2.93, "B2GP-PLYP-D3(BJ)": 2.36}, {"member": "CoF(CO)2 (X = F)", "note": "ωB97M-V is 0.51 eV from CCSD(T) for this value, so the main value is unsure. In the reference determinant of B2GP-PLYP-D3(BJ), CoF(CO)2 is a mixture of spins (⟨S²⟩ is 2.24, against 2.00 for a pure triplet), which makes B2GP-PLYP-D3(BJ) less sure. Its own record has more doubts.", "ωB97M-V": 1.41, "PBE0-D3(BJ)": 1.63, "r²SCAN-D4": 2.06, "B2GP-PLYP-D3(BJ)": 1.57, "CCSD(T)": 1.91}, {"member": "CoCl(CO)2 (X = Cl)", "note": "ωB97M-V is 0.51 eV from CCSD(T) for this value, so the main value is unsure. In ωB97M-V, CoCl(CO)2⁻ is a mixture of spins (⟨S²⟩ is 1.03, against 0.75 for a pure doublet), and no energy is corrected for that.", "ωB97M-V": 1.54, "PBE0-D3(BJ)": 1.76, "r²SCAN-D4": 2.21, "B2GP-PLYP-D3(BJ)": 1.46, "CCSD(T)": 2.05}, {"member": "CoBr(CO)2 (X = Br)", "note": "ωB97M-V is 0.51 eV from CCSD(T) for this value, so the main value is unsure. In ωB97M-V, CoBr(CO)2⁻ is a mixture of spins (⟨S²⟩ is 1.01, against 0.75 for a pure doublet), and no energy is corrected for that.", "ωB97M-V": 1.57, "PBE0-D3(BJ)": 1.79, "r²SCAN-D4": 2.24, "B2GP-PLYP-D3(BJ)": 1.46, "CCSD(T)": 2.09}, {"member": "CoI(CO)2 (X = I)", "note": "ωB97M-V is 0.49 eV from CCSD(T) for this value, so the main value is unsure. In ωB97M-V, CoI(CO)2⁻ is a mixture of spins (⟨S²⟩ is 0.98, against 0.75 for a pure doublet), and no energy is corrected for that.", "ωB97M-V": 1.64, "PBE0-D3(BJ)": 1.85, "r²SCAN-D4": 2.29, "B2GP-PLYP-D3(BJ)": 1.5, "CCSD(T)": 2.13}], "agreement": {"margin": 0.05, "all methods": {"on_each_member's_sign": {"agree": 8, "disagree": 3}, "on_each_pair's_order": {"agree": 43, "disagree": 8, "too_close_to_tell": 4}}, "PBE0-D3(BJ) against ωB97M-V": {"on_each_member's_sign": {"agree": 11, "disagree": 0}, "on_each_pair's_order": {"agree": 51, "disagree": 0, "too_close_to_tell": 4}, "mean_difference": 0.165, "mean_absolute_difference_as_percent_of_the_mean_size": 12.5, "mean_absolute_difference_in_changes_between_members_as_percent_of_their_mean_size": 9.1}, "r²SCAN-D4 against ωB97M-V": {"on_each_member's_sign": {"agree": 11, "disagree": 0}, "on_each_pair's_order": {"agree": 48, "disagree": 0, "too_close_to_tell": 7}, "mean_difference": 0.472, "mean_absolute_difference_as_percent_of_the_mean_size": 35.7, "mean_absolute_difference_in_changes_between_members_as_percent_of_their_mean_size": 36.6}, "B2GP-PLYP-D3(BJ) against ωB97M-V": {"on_each_member's_sign": {"agree": 8, "disagree": 3}, "on_each_pair's_order": {"agree": 43, "disagree": 8, "too_close_to_tell": 4}, "mean_difference": -0.615, "mean_absolute_difference_as_percent_of_the_mean_size": 48.8, "mean_absolute_difference_in_changes_between_members_as_percent_of_their_mean_size": 122.8}, "CCSD(T) against ωB97M-V": {"on_each_member's_sign": {"agree": 9, "disagree": 0}, "on_each_pair's_order": {"agree": 30, "disagree": 1, "too_close_to_tell": 5}, "mean_difference": 0.307, "mean_absolute_difference_as_percent_of_the_mean_size": 30.9, "mean_absolute_difference_in_changes_between_members_as_percent_of_their_mean_size": 64.8}}}, {"quantity": "the peak of the total cross section for ionisation by electrons, in Å²", "methods_and_checks": ["The binary-encounter-Bethe (BEB) model, on PySCF's Hartree–Fock orbitals with its threshold moved to DFT's ionisation energy, or on G₀W₀'s levels from ωB97X-D3(BJ). Both have core potentials beyond Ne. On 1 measured peak cross section of a transition metal's compound, BEB on Hartree–Fock's levels is off by 0.30 Å² (2.0%), but that is too few to judge."], "members": [{"member": "CoCp(CO)2 (X = Cp)", "BEB on Hartree–Fock's levels": 18.0, "BEB on G₀W₀'s levels": 21.5}, {"member": "Co(MeCp)(CO)2 (X = MeCp, methylcyclopentadienyl)", "BEB on Hartree–Fock's levels": 20.4, "BEB on G₀W₀'s levels": 24.4}, {"member": "Co(allyl)(CO)2 (X = allyl, allyl)", "BEB on Hartree–Fock's levels": 15.6, "BEB on G₀W₀'s levels": 18.5}, {"member": "CoH(CO)2 (X = H)", "BEB on Hartree–Fock's levels": 8.41, "BEB on G₀W₀'s levels": 10.3}, {"member": "CoMe(CO)2 (X = Me)", "BEB on Hartree–Fock's levels": 10.9, "BEB on G₀W₀'s levels": 13.4}, {"member": "Co(SiH3)(CO)2 (X = SiH3, silyl)", "note": "The methods disagree on the spin of Co(SiH3)(CO)2: the singlet is lower in r²SCAN-D4 and B2GP-PLYP-D3(BJ), by up to 0.77 eV. The relaxed Co(SiH3)(CO)2 is taken as the triplet in every method.", "BEB on Hartree–Fock's levels": 12.3, "BEB on G₀W₀'s levels": 14.3}, {"member": "Co(SiCl3)(CO)2 (X = SiCl3, trichlorosilyl)", "note": "The methods disagree on the spin of Co(SiCl3)(CO)2: the singlet is lower in r²SCAN-D4 and B2GP-PLYP-D3(BJ), by up to 0.83 eV. The relaxed Co(SiCl3)(CO)2 is taken as the triplet in every method.", "BEB on Hartree–Fock's levels": 18.7, "BEB on G₀W₀'s levels": 22.2}, {"member": "CoF(CO)2 (X = F)", "note": "In the reference determinant of B2GP-PLYP-D3(BJ), CoF(CO)2 is a mixture of spins (⟨S²⟩ is 2.24, against 2.00 for a pure triplet), which makes B2GP-PLYP-D3(BJ) less sure.", "BEB on Hartree–Fock's levels": 8.39, "BEB on G₀W₀'s levels": 11.0}, {"member": "CoCl(CO)2 (X = Cl)", "BEB on Hartree–Fock's levels": 10.9, "BEB on G₀W₀'s levels": 12.8}, {"member": "CoBr(CO)2 (X = Br)", "BEB on Hartree–Fock's levels": 11.7, "BEB on G₀W₀'s levels": 13.5}, {"member": "CoI(CO)2 (X = I)", "BEB on Hartree–Fock's levels": 13.0, "BEB on G₀W₀'s levels": 14.7}], "agreement": {"BEB on G₀W₀'s levels against BEB on Hartree–Fock's levels": {"on_each_member's_sign": {"agree": 11, "disagree": 0}, "on_each_pair's_order": {"agree": 53, "disagree": 1, "too_close_to_tell": 1}, "mean_difference": 2.57, "mean_absolute_difference_as_percent_of_the_mean_size": 19.1, "mean_absolute_difference_in_changes_between_members_as_percent_of_their_mean_size": 19.3}}}, {"quantity": "the mean static electronic polarisability, in Å³", "methods_and_checks": ["ωB97M-V without its VV10 term, in PySCF, with all electrons in x2c-TZVPPall and diffuse functions. The polarisability is the electronic part alone, from the dipole in small static fields. The check that follows covers only the members that are marked as within it. On 16 measured polarisabilities (of hydrides, halides, three metallocenes and OsO4), ωB97M-V is off by a mean of 0.31 Å³ (3.6%), which passes the limit of 6% that was set beforehand, as do its trends."], "members": [{"member": "CoCp(CO)2 (X = Cp)", "ωB97M-V": 16.0}, {"member": "Co(MeCp)(CO)2 (X = MeCp, methylcyclopentadienyl)", "ωB97M-V": 17.9}, {"member": "Co(allyl)(CO)2 (X = allyl, allyl)", "ωB97M-V": 14.1}, {"member": "CoH(CO)2 (X = H)", "ωB97M-V": 9.35}, {"member": "CoMe(CO)2 (X = Me)", "ωB97M-V": 11.2}, {"member": "Co(SiH3)(CO)2 (X = SiH3, silyl)", "note": "The methods disagree on the spin of Co(SiH3)(CO)2: the singlet is lower in r²SCAN-D4 and B2GP-PLYP-D3(BJ), by up to 0.77 eV. The relaxed Co(SiH3)(CO)2 is taken as the triplet in every method.", "ωB97M-V": 14.3}, {"member": "Co(SiCl3)(CO)2 (X = SiCl3, trichlorosilyl)", "note": "The methods disagree on the spin of Co(SiCl3)(CO)2: the singlet is lower in r²SCAN-D4 and B2GP-PLYP-D3(BJ), by up to 0.83 eV. The relaxed Co(SiCl3)(CO)2 is taken as the triplet in every method.", "ωB97M-V": 19.3}, {"member": "CoF(CO)2 (X = F)", "note": "In the reference determinant of B2GP-PLYP-D3(BJ), CoF(CO)2 is a mixture of spins (⟨S²⟩ is 2.24, against 2.00 for a pure triplet), which makes B2GP-PLYP-D3(BJ) less sure.", "ωB97M-V": 8.3}, {"member": "CoCl(CO)2 (X = Cl)", "ωB97M-V": 10.8}, {"member": "CoBr(CO)2 (X = Br)", "ωB97M-V": 12.1}, {"member": "CoI(CO)2 (X = I)", "ωB97M-V": 14.4}]}]}